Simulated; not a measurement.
{"formula": "Sr3GaN3", "space_group": "P6_3/m", "property": "point defect", "of": {"defect": "interstitial Ga"}, "method": {"name": "HSE06 supercell at one k-point, with the atoms held where r²SCAN left them after a search in PBEsol, and corrected for its size", "program": "VASP 6.6.1, with our DFT code for the band gap and the permittivities, and pydefect 0.10.1 for the correction"}, "notes": ["Charges from +3 to +1 were calculated, in a supercell of 84 atoms whose images lie 10.8 Å apart. There, at one mean-value k-point, away from Γ, VASP relaxed six defect structures with PBEsol, and then, with r²SCAN, the best at each charge that the defect held. A relaxation stops, often at its first step in the second functional, once it is predicted to gain under 4 meV more in the first or 8 meV in the second, and that gain is counted. One that runs out of steps may have up to 50 meV left. The size correction (after Kumagai and Oba) uses a static permittivity of 13.7 to 14.3 by axis.", "Only its likeliest places were calculated, so a lower one may have been missed. Only the nearest neighbours are listed, so longer bonds may be left out.", "A shallow level's depth isn't the hybrid's own, since the model takes its mass and permittivity from the study in r²SCAN."], "caution": "Some of these results are doubtful; see the notes after them.", "values": {"host_band_gap_eV": 1.42, "stable_charges": [3, 1, 0], "further_charges_may_be_stable": true, "transition_levels": [{"charges": "+3/+1", "above_valence_band_eV": 0.3, "below_conduction_band_eV": 1.12}, {"charges": "+1/0", "above_valence_band_eV": 1.41, "below_conduction_band_eV": 0.02, "kind": "shallow donor"}]}, "structure": {"cell": {"a": 7.57, "c": 5.408}, "sites": [["Sr", "6h", 0.358, 0.0719, 0.25], ["Ga", "2c", "1/3", "2/3", 0.25], ["N", "6h", 0.0956, 0.693, 0.25]], "relaxed_in": "r²SCAN", "starting_structure": "a measured one from the Crystallography Open Database"}, "ground_state": {"method": "r²SCAN", "program": "our DFT code", "energy_above_hull_meV_per_atom": 0, "magnetic_order": "none"}, "notes_on_the_results": {"notes": ["VASP then ran HSE06 on three of the defect's structures and on the perfect cell, with the atoms held. Those are the states that were stable in r²SCAN or might become so, and the hybrid hasn't tested any other charge. The valence-band top is the perfect cell's highest level, moved by r²SCAN's step from its k-point to the true top, and the gap of 1.4 eV is HSE06's by our DFT code.", "As the Fermi level rises through the gap, the defect's charge goes from +3 to +1, then 0. (+3/+1) lies 0.30 eV above the valence-band top and 1.12 eV below the conduction-band bottom. It takes more than one electron at once, but there the charge +2 lies 0.04 eV higher, so near that a negative U isn't shown. (+1/0) is shallow: no supercell had that charge, and a hydrogen-like model with a calculated band mass of 0.24 free-electron masses binds it by roughly 0.017 eV. No negative state was found to be stable in the gap.", "Counting from the valence-band top, the study from r²SCAN's energies, in the same gap, has (+3/+2) at 0.20 eV; (+2/+1) at 0.41 eV; (+1/0) shallow, about 0.017 eV from the conduction-band bottom by a hydrogen-like model.", "At a charge of +3, it has 3 N at 1.93 to 2.03 Å, and one Sr atom has moved 1.1 Å away from it. At a charge of +1, it has 2 N at 2.10 to 2.13 Å.", "No run was made at a charge of 0, so a deeper state there isn't ruled out. No run was made at a negative charge, since the search stops where PBEsol shows no level of the defect's own for more electrons, so such a state isn't ruled out. No search was made for a distortion that traps its electron on the host's atoms, and one so light is taken to stay free.", "The remaining notes are on the crystal's structure and ground state.", "At its size, the gap in r²SCAN is typically 20 to 40% too narrow, by our tests, and can be under half the real one."], "on_the_method": {"known_error": "This sort of defect wasn't checked systematically, but donors' levels deeper than 0.1 eV were 0.3 eV from measured ones on average, and anion vacancies' 0.5 eV."}}, "run_times": {"this_property": ["Our DFT code, r²SCAN single point (14 atoms, 45 k-points): 5 s on 4 vCPUs (Intel Xeon 6975P-C).", "Our DFT code, HSE06 single point with band energies (14 atoms, 80 k-points, bands at 1 k-point): 49 s on 16 vCPUs (AMD EPYC).", "Our DFT code, r²SCAN single point with band energies (14 atoms, 96 k-points, bands at 4 k-points): 10 s on 4 vCPUs (AMD EPYC).", "Our DFT code, r²SCAN DFPT Γ-point phonons, permittivity and Born charges with their ground state (14 atoms, 96 k-points, further k-points of its own for the field's response): 2.0 min on 4 vCPUs (AMD EPYC 9R45).", "pydefect, finite-size charge corrections, 12 runs: 2 to 3 s each on 4 vCPUs, summing to 25 s.", "Its runs, timed or not, include those on the perfect crystal, and the semilocal search for the defect's structures."]}}